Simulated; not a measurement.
{"formula": "Cs4KLiGa2F12", "space_group": "R-3m", "property": "infrared spectrum", "method": {"name": "r²SCAN, from the harmonic vibrations at Γ and the Born charges", "program": "dft", "known_error": "In our tests of r²SCAN on 200 measured infrared and Raman lines of 41 crystals, half of the frequencies were within 1.6% and nine in ten within 7%, soft ones worst, but no intensity was compared with a measurement."}, "notes": ["By symmetry, the optical modes are 7A1g + 9Eg, seen in Raman spectra alone; 8A2u + 10Eu, seen in infrared spectra alone; and 2A1u + 2A2g, seen in neither.", "Only a few kinds of bond are examined in naming a mode's motion, so it may also stretch others.", "The lines are at their harmonic, transverse frequencies. Stability away from Γ wasn't calculated. Intensities are areas, averaged over directions and for a mole of the formula as it's written. A relative one has the largest as 100, and is null where symmetry forbids the line. Brackets give the direction of the field that is absorbed. Only the main shares of the kinetic energy are given.", "The remaining notes are on the crystal's structure and ground state.", "The gap of a halide in r²SCAN is typically 25 to 35% too narrow, by our tests."], "values": {"infrared_active_lines": 18, "strongest_line_cm-1": 481, "its_intensity_km_per_mol": 1147, "total_intensity_km_per_mol": 3829, "highest_polar_longitudinal_frequency_cm-1": 567, "lines": [{"frequency_cm-1": 49, "symmetry": "Eg", "relative_intensity": null, "raman_active": true, "kinetic_energy": "Cs 64%, F 24%"}, {"frequency_cm-1": 54, "symmetry": "Eu (⊥ c)", "relative_intensity": 2, "raman_active": false, "kinetic_energy": "Cs 84%"}, {"frequency_cm-1": 55, "symmetry": "A1g", "relative_intensity": null, "raman_active": true, "kinetic_energy": "Cs 100%"}, {"frequency_cm-1": 59, "symmetry": "A1g", "relative_intensity": null, "raman_active": true, "kinetic_energy": "Cs 99%"}, {"frequency_cm-1": 63, "symmetry": "A2u (∥ c)", "relative_intensity": 3, "raman_active": false, "kinetic_energy": "Cs 84%"}, {"frequency_cm-1": 68, "symmetry": "A2u (∥ c)", "relative_intensity": 7, "raman_active": false, "kinetic_energy": "Cs 58%, F 23%"}, {"frequency_cm-1": 69, "symmetry": "Eg", "relative_intensity": null, "raman_active": true, "kinetic_energy": "Cs 94%"}, {"frequency_cm-1": 85, "symmetry": "Eg", "relative_intensity": null, "raman_active": true, "kinetic_energy": "F 59%, Cs 35%"}, {"frequency_cm-1": 87, "symmetry": "A2g", "relative_intensity": null, "raman_active": false, "kinetic_energy": "F 100%", "motion": "turns GaF₆ groups"}, {"frequency_cm-1": 87, "symmetry": "Eu (⊥ c)", "relative_intensity": 16, "raman_active": false, "kinetic_energy": "F 46%, Cs 41%"}, {"frequency_cm-1": 96, "symmetry": "Eu (⊥ c)", "relative_intensity": 8, "raman_active": false, "kinetic_energy": "F 72%, Cs 18%", "motion": "turns GaF₆ groups"}, {"frequency_cm-1": 97, "symmetry": "A1u", "relative_intensity": null, "raman_active": false, "kinetic_energy": "F 100%", "motion": "turns GaF₆ groups"}, {"frequency_cm-1": 111, "symmetry": "Eg", "relative_intensity": null, "raman_active": true, "kinetic_energy": "F 73%, Ga 20%"}, {"frequency_cm-1": 136, "symmetry": "A1g", "relative_intensity": null, "raman_active": true, "kinetic_energy": "F 52%, Ga 47%", "motion": "shifts GaF₆ groups"}, {"frequency_cm-1": 162, "symmetry": "Eu (⊥ c)", "relative_intensity": 23, "raman_active": false, "kinetic_energy": "K 82%, F 15%"}, {"frequency_cm-1": 166, "symmetry": "A2g", "relative_intensity": null, "raman_active": false, "kinetic_energy": "F 100%", "motion": "bends GaF₆ groups"}, {"frequency_cm-1": 169, "symmetry": "A2u (∥ c)", "relative_intensity": 11, "raman_active": false, "kinetic_energy": "K 88%"}, {"frequency_cm-1": 172, "symmetry": "A1u", "relative_intensity": null, "raman_active": false, "kinetic_energy": "F 100%", "motion": "bends GaF₆ groups"}, {"frequency_cm-1": 190, "symmetry": "Eg", "relative_intensity": null, "raman_active": true, "kinetic_energy": "F 100%", "motion": "bends GaF₆ groups"}, {"frequency_cm-1": 195, "symmetry": "Eu (⊥ c)", "relative_intensity": 0, "raman_active": false, "kinetic_energy": "F 98%", "motion": "bends GaF₆ groups"}, {"frequency_cm-1": 229, "symmetry": "Eu (⊥ c)", "relative_intensity": 3, "raman_active": false, "kinetic_energy": "Li 44%, Ga 28%, F 22%"}, {"frequency_cm-1": 255, "symmetry": "A2u (∥ c)", "relative_intensity": 21, "raman_active": false, "kinetic_energy": "F 77%, Ga 20%", "motion": "bends GaF₆ groups"}, {"frequency_cm-1": 262, "symmetry": "Eg", "relative_intensity": null, "raman_active": true, "kinetic_energy": "F 98%", "motion": "bends GaF₆ groups"}, {"frequency_cm-1": 268, "symmetry": "A1g", "relative_intensity": null, "raman_active": true, "kinetic_energy": "F 90%", "motion": "bends GaF₆ groups"}, {"frequency_cm-1": 271, "symmetry": "Eu (⊥ c)", "relative_intensity": 10, "raman_active": false, "kinetic_energy": "F 94%", "motion": "bends GaF₆ groups"}, {"frequency_cm-1": 277, "symmetry": "Eg", "relative_intensity": null, "raman_active": true, "kinetic_energy": "F 64%, Ga 36%", "motion": "bends GaF₆ groups"}, {"frequency_cm-1": 300, "symmetry": "A2u (∥ c)", "relative_intensity": 20, "raman_active": false, "kinetic_energy": "F 77%, Ga 21%", "motion": "bends GaF₆ groups"}, {"frequency_cm-1": 311, "symmetry": "Eu (⊥ c)", "relative_intensity": 33, "raman_active": false, "kinetic_energy": "F 66%, Li 26%", "motion": "bends GaF₆ groups"}, {"frequency_cm-1": 349, "symmetry": "A1g", "relative_intensity": null, "raman_active": true, "kinetic_energy": "F 85%", "motion": "bends GaF₆ groups"}, {"frequency_cm-1": 356, "symmetry": "Eg", "relative_intensity": null, "raman_active": true, "kinetic_energy": "F 99%", "motion": "stretches Ga–F antisymmetrically"}, {"frequency_cm-1": 383, "symmetry": "Eu (⊥ c)", "relative_intensity": 22, "raman_active": false, "kinetic_energy": "F 74%, Li 22%", "motion": "stretches Ga–F antisymmetrically"}, {"frequency_cm-1": 467, "symmetry": "A2u (∥ c)", "relative_intensity": 48, "raman_active": false, "kinetic_energy": "F 78%", "motion": "stretches Ga–F antisymmetrically"}, {"frequency_cm-1": 477, "symmetry": "Eg", "relative_intensity": null, "raman_active": true, "kinetic_energy": "F 78%, Ga 22%", "motion": "stretches Ga–F antisymmetrically"}, {"frequency_cm-1": 481, "symmetry": "Eu (⊥ c)", "relative_intensity": 100, "raman_active": false, "kinetic_energy": "F 75%, Ga 23%", "motion": "stretches Ga–F antisymmetrically"}, {"frequency_cm-1": 494, "symmetry": "A1g", "relative_intensity": null, "raman_active": true, "kinetic_energy": "F 83%, Ga 17%", "motion": "stretches Ga–F"}, {"frequency_cm-1": 504, "symmetry": "A2u (∥ c)", "relative_intensity": 6, "raman_active": false, "kinetic_energy": "F 61%, Li 37%", "motion": "stretches Ga–F symmetrically"}, {"frequency_cm-1": 546, "symmetry": "A1g", "relative_intensity": null, "raman_active": true, "kinetic_energy": "F 88%", "motion": "stretches Ga–F"}, {"frequency_cm-1": 566, "symmetry": "A2u (∥ c)", "relative_intensity": 0, "raman_active": false, "kinetic_energy": "Li 50%, F 41%"}]}, "structure": {"cell": {"a": 6.311, "c": 30.552}, "sites": [["Cs", "6c", 0, 0, 0.1331], ["Cs", "6c", 0, 0, 0.2862], ["K", "3a", 0, 0, 0], ["Li", "3b", 0, 0, 0.5], ["Ga", "6c", 0, 0, 0.416], ["F", "18h", 0.1369, 0.8631, 0.4556], ["F", "18h", 0.143, 0.857, 0.6181]], "relaxed_in": "r²SCAN", "starting_structure": "a calculated one from the Materials Project"}, "ground_state": {"method": "r²SCAN", "program": "dft", "energy_above_hull_meV_per_atom": 0, "magnetic_order": "none"}, "notes_on_the_results": {"notes": ["The Born charges, as means over directions and each element's atoms, are 1.34 for Cs, 1.26 for K, 1.04 for Li, 2.90 for Ga and −1.12 for F."]}, "run_times": {"this_property": ["r²SCAN DFPT Γ-point phonons, permittivity and Born charges with their ground state (20 atoms, 32 k-points, further k-points of its own for the field's response): 35 s on 16 vCPUs (AMD EPYC)."]}}